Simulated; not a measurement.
{"formula": "LiPdAl2", "space_group": "Fm-3m", "property": "phonon spectrum", "method": {"name": "harmonic phonons by finite displacements in r²SCAN", "program": "The DFT code for the forces and phonopy 4.13 for the interpolation, with our own scripts for the force constants and sums", "known_error": "In our tests on crystals that r²SCAN makes metals without moments, the entropy at 298 K was typically 2% from the measured one and at worst 13% too low (13 crystals), the highest optical frequency at Γ, without any longitudinal shift, typically 4% and at worst 14% (14), and the zone's boundary wasn't tested."}, "notes": ["The force constants are from frozen waves at 6 distinct wavevectors, on a superlattice that is at least 12 Å across.", "The electrons are smeared by 0.15 eV, which weakens any anomaly that comes from the Fermi surface.", "The sums over the modes are given whether or not the crystal survives to each temperature, and leave out anharmonicity, thermal expansion and the electrons' part.", "The k-points can move a metal's low modes far: in our tests a denser mesh raised one by half in one metal, and made a large imaginary one real in another.", "An instability that the Fermi surface causes between the calculated wavevectors could be missed, as could a weak one to a uniform strain.", "The Debye temperature is that of a Debye spectrum with the same mean frequency, and can lie far from the usual one, which rests on the sound waves.", "The dispersion's lines are in the reciprocal axes of the conventional cell, and run from Γ up to the wave that doubles the primitive cell. A point with * is interpolated, which is least sure for the lowest branches, and can make a real mode imaginary."], "structure": {"cell": {"a": 6.062}, "sites": [["Li", "4a", 0, 0, 0], ["Pd", "4b", 0.5, 0.5, 0.5], ["Al", "8c", 0.25, 0.25, 0.25]], "relaxed_in": "r²SCAN", "starting_structure": "a measured one from the Crystallography Open Database"}, "values": {"has_imaginary_modes": false, "highest_frequency_cm-1": 467, "optical_frequencies_at_gamma_cm-1": [197, 197, 197, 268, 268, 268, 440, 440, 440], "frequencies_at_zone_boundary_cm-1": {"L": [94, 94, 157, 195, 195, 262, 270, 270, 270, 448, 448, 448], "X": [102, 102, 147, 215, 215, 244, 244, 244, 294, 424, 461, 461]}, "dispersion_cm-1": {"(ζ, 0, 0)": {"ζ = 0": [0, 0, 0, 197, 197, 197, 268, 268, 268, 440, 440, 440], "ζ = 1/4*": [60, 60, 74, 191, 191, 212, 266, 268, 268, 437, 443, 443], "ζ = 1/2": [96, 96, 120, 188, 188, 248, 260, 265, 265, 430, 450, 450], "ζ = 3/4*": [103, 103, 141, 203, 203, 250, 253, 253, 282, 425, 458, 458], "ζ = 1": [102, 102, 147, 215, 215, 244, 244, 244, 294, 424, 461, 461]}, "(ζ, ζ, 0)": {"ζ = 0": [0, 0, 0, 197, 197, 197, 268, 268, 268, 440, 440, 440], "ζ = 1/4*": [51, 79, 107, 187, 199, 214, 267, 267, 272, 439, 441, 444], "ζ = 1/2": [78, 112, 137, 199, 209, 247, 260, 262, 279, 445, 446, 447], "ζ = 3/4*": [95, 129, 136, 216, 225, 235, 250, 251, 282, 436, 457, 461], "ζ = 1": [102, 102, 147, 215, 215, 244, 244, 244, 294, 424, 461, 461]}, "(ζ, ζ, ζ)": {"ζ = 0": [0, 0, 0, 197, 197, 197, 268, 268, 268, 440, 440, 440], "ζ = 1/8*": [41, 41, 78, 196, 196, 201, 268, 268, 269, 440, 441, 441], "ζ = 1/4*": [72, 72, 123, 192, 192, 223, 269, 269, 274, 439, 443, 443], "ζ = 3/8*": [89, 89, 147, 193, 193, 248, 269, 269, 277, 443, 446, 446], "ζ = 1/2": [94, 94, 157, 195, 195, 262, 270, 270, 270, 448, 448, 448]}}, "density_of_states": {"bin_width_cm-1": 25, "percent_of_modes": [0, 0, 1, 7, 8, 7, 1, 6, 11, 8, 19, 6, 0, 0, 0, 0, 0, 16, 9]}, "mean_frequency_cm-1": 260, "mean_frequency_by_element_cm-1": {"Li": 406, "Pd": 125, "Al": 254}, "debye_temperature_of_the_mean_frequency_K": 499, "widest_gap_cm-1": 130, "branch_groups": [{"branches": 3, "range_cm-1": [0, 157], "kinetic_energy_percent": {"Pd": 89, "Al": 10}}, {"branches": 6, "range_cm-1": [186, 294], "kinetic_energy_percent": {"Al": 86}}, {"branches": 3, "range_cm-1": [424, 467], "kinetic_energy_percent": {"Li": 83, "Al": 17}}], "zero_point_energy_meV_per_atom": 48.3, "vibrational_free_energy_meV_per_atom": {"50 K": 48, "100 K": 46, "200 K": 34, "298 K": 14, "600 K": -90, "1000 K": -285}, "vibrational_entropy_J_per_K_mol_atoms": {"50 K": 1.5, "100 K": 6.1, "200 K": 16.3, "298 K": 24.3, "600 K": 40.4, "1000 K": 52.8}, "isochoric_heat_capacity_J_per_K_mol_atoms": {"50 K": 3.6, "100 K": 10.5, "200 K": 18.5, "298 K": 21.5, "600 K": 24.0, "1000 K": 24.6}, "isochoric_specific_heat_at_298_K_J_per_g_K": 0.514, "mean_on_site_force_constant_N_per_m": {"Li": 71, "Pd": 111, "Al": 111}, "rms_displacement_along_one_axis_at_298_K_Å": {"Li": 0.106, "Pd": 0.078, "Al": 0.081}, "rms_displacement_along_one_axis_at_0_K_Å": {"Li": 0.081, "Pd": 0.038, "Al": 0.052}}, "ground_state": {"method": "r²SCAN", "program": "dft", "energy_above_hull_meV_per_atom": 0, "magnetic_order": "none"}, "notes_on_the_results": {"notes": ["The zone's boundary is listed only where a wave doubles the cell. The softest mode there has 90% of its kinetic energy on Pd, and moves the atoms mostly across the wavevector. Pd moves furthest."]}, "run_times": {"this_property": ["r²SCAN single point (4 atoms, 3,456 k-points): 7 s on 4 vCPUs (Intel Xeon).", "r²SCAN single point, 11 runs: from 13 s (4 atoms, 3,456 k-points) to 83 s (16 atoms, 864 k-points) on 16 vCPUs, summing to 7.1 min.", "phonopy, phonon spectrum and thermal properties from given force constants (4 atoms): 2 s on 4 vCPUs (AMD EPYC).", "phonopy, phonon density of states from given force constants (4 atoms): 2 s on 4 vCPUs (AMD EPYC).", "phonopy, phonon dispersion from given force constants (4 atoms): 1 s on 4 vCPUs (AMD EPYC).", "Together these used 1.9 vCPU-hours."]}}